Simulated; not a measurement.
{"formula": "WFePt2", "space_group": "Pmmm", "property": "Bader charges", "method": {"name": "r²SCAN, with Bader's analysis of the density", "program": "our DFT code", "known_error": "In our tests on over 100 crystals, our DFT code's and VASP's mean charges of an element differed by 0.01 e in the median, and by about 0.3 e at most, in perchlorates, where our DFT code's match a calculation with all the electrons."}, "notes": ["A Bader charge is not an oxidation state: in a salt it's usually smaller, and in an alloy it also counts how the atoms share the space.", "Our own script averages the atoms' charges, and gives any maximum of the density on a bond between two like atoms of a non-metal or metalloid to those atoms.", "Electrons between the atoms, as in an electride, count as an atom's unless the density has a maximum there.", "The values leave out spin–orbit coupling.", "The remaining notes are on the crystal's structure and ground state.", "r²SCAN puts the magnetic metals Cr, Fe and Co too low in energy beside many of their compounds, so one that has been made can seem unstable, most of all where that element is among its competing phases.", "r²SCAN can give a metal moments that are too large, or that the real one lacks, and can choose the wrong order."], "structure": {"cell": {"a": 2.736, "b": 3.949, "c": 5.399}, "sites": [["W", "1a", 0, 0, 0], ["Fe", "1c", 0, 0, 0.5], ["Pt", "2t", 0.5, 0.5, 0.251]], "relaxed_in": "r²SCAN", "starting_structure": "a calculated one from the Alexandria database"}, "values": {"mean_charges_e": {"W": 0.97, "Fe": 0.65, "Pt": -0.81}, "mean_basin_volumes_Å3": {"W": 13.4, "Fe": 10.4, "Pt": 17.2}}, "ground_state": {"method": "r²SCAN", "program": "our DFT code", "energy_above_hull_meV_per_atom": 60, "magnetic_order": "antiferromagnetic"}, "run_times": {"this_property": ["Our DFT code, r²SCAN single point with Bader charges (8 atoms, 702 k-points, spin-polarised): 28 s on 16 vCPUs (Intel Xeon)."]}}